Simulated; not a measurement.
{"material": "amorphous Al₅₅Si₄₀B₅ oxide", "nominal_atomic_percent": {"Al": 20.37, "B": 1.85, "O": 62.96, "Si": 14.81}, "how_its_cells_were_made": "The learned potential PET-MAD-S 1.6 cooled 6 melts of about 99 atoms (starting temperature 3900 to 4400 K) at 110 to 120 K/ps, with its pressure corrected to DFT's, to 45% of their starting temperature, and then to 300 K in a few ps. VASP, in r²SCAN+rVV10 without spin, then relaxed each glass's atoms and volume at 0 K. Springs kept the hot anions from pairing. So fast a quench leaves more disorder than a real glass has, and the composition may really crystallise or unmix.", "cell": "Number 4 of 6. One cell's values scatter about the glass's.", "atoms_in_the_cell": {"Al": 21, "B": 1, "O": 63, "Si": 15}, "structure": {"method": "A learned potential's quench, last relaxed in r²SCAN+rVV10 by our DFT code.", "cubic_cell_side_angstrom": 10.56, "positions_angstrom": {"Al": [[3.13, 8.45, 4.16], [9.24, 5.11, 6.55], [7.63, 0.2, 5.63], [5.12, 10.21, 4.67], [8.67, 4.06, 9.5], [6.82, 9.19, 0.49], [8.98, 8.07, 2.13], [7.28, 1.24, 10.28], [2.3, 6.09, 3.54], [1.26, 8.66, 9.09], [5.66, 0.3, 8.03], [4.54, 0.81, 1.27], [6.05, 4.89, 4.97], [6.89, 5.92, 10.16], [1.56, 7.63, 1.15], [1.86, 9.61, 6.15], [3.81, 9.43, 10.2], [9.42, 2.82, 4.29], [0.52, 9.58, 3.23], [9.83, 2.78, 1.2], [5.31, 3.42, 10.0]], "B": [[1.3, 5.42, 7.85]], "O": [[0.0, 5.37, 7.59], [10.24, 4.14, 10.47], [7.09, 5.36, 1.21], [8.32, 1.84, 5.77], [9.23, 9.73, 3.14], [4.63, 9.25, 8.62], [4.0, 3.55, 8.96], [6.56, 6.54, 4.47], [0.77, 10.2, 9.7], [8.86, 1.75, 2.93], [1.77, 8.57, 7.49], [5.64, 1.86, 0.27], [0.48, 1.58, 0.9], [2.38, 2.89, 6.95], [1.2, 5.94, 1.19], [8.45, 2.53, 10.55], [6.73, 4.3, 9.46], [2.56, 8.25, 10.35], [2.19, 5.53, 6.85], [1.69, 0.29, 2.94], [2.6, 7.64, 2.64], [0.21, 8.49, 1.87], [2.16, 3.75, 0.58], [5.13, 6.48, 2.35], [3.02, 0.37, 0.29], [7.57, 0.18, 1.27], [1.84, 2.0, 9.22], [9.08, 6.49, 2.81], [4.35, 6.84, 7.51], [6.96, 0.17, 3.95], [4.73, 4.25, 1.03], [5.97, 0.09, 6.23], [3.07, 4.64, 3.02], [8.76, 3.67, 7.73], [1.75, 5.35, 9.16], [8.93, 8.38, 8.32], [6.87, 3.93, 6.16], [4.12, 1.12, 8.14], [8.42, 8.22, 0.33], [0.72, 5.78, 4.08], [8.5, 9.34, 5.96], [2.85, 2.0, 4.67], [1.3, 8.85, 4.61], [5.01, 8.6, 3.88], [1.22, 0.61, 6.34], [6.88, 1.81, 8.1], [0.38, 2.69, 5.06], [6.83, 10.29, 9.47], [3.18, 6.86, 4.96], [9.11, 4.55, 4.82], [8.47, 6.62, 6.43], [6.05, 4.1, 3.37], [5.1, 9.68, 0.81], [3.43, 2.21, 2.06], [5.95, 7.32, 9.7], [0.21, 7.5, 9.9], [7.09, 8.29, 2.31], [4.4, 0.44, 3.13], [8.55, 6.0, 9.53], [9.94, 3.87, 2.65], [6.56, 8.18, 7.26], [3.49, 9.78, 5.34], [4.52, 4.87, 5.74]], "Si": [[3.13, 2.38, 8.29], [3.25, 3.8, 1.72], [9.89, 5.31, 3.49], [8.11, 0.32, 2.81], [3.6, 6.0, 6.32], [9.21, 7.51, 9.62], [7.58, 2.78, 6.98], [1.45, 0.93, 10.35], [8.16, 8.09, 6.91], [5.35, 7.83, 8.24], [6.03, 7.48, 3.29], [1.15, 4.87, 10.56], [5.82, 5.03, 2.11], [2.93, 1.2, 3.32], [1.64, 2.05, 5.8]]}}, "density": {"method": "The volume that VASP's r²SCAN+rVV10 gave after the learned potential's quench.", "known_error": "It was 4% from the measured density (root mean square) in 45 oxide glasses and dense films.", "g_per_cm3": 2.83}, "thermal_conductivity": {"method": "Calculated by the harmonic theory of Allen and Feldman, in r²SCAN+rVV10 without spin, by our plane-wave PAW DFT code. That relaxed the cell's atoms again at its volume, to 0.003 eV/Å, and found its force constants by perturbation theory, at 500 eV and Γ. They were interpolated to 4×4×4 wavevectors, with the long-ranged forces of the Born charges. A mode's diffusivity sums its couplings to the others by the heat flux, and we gave that sum's delta function a Gaussian's standard deviation of 1.5 meV, which is four spacings of the lower half of the modes. The modes have Bose–Einstein statistics, and the structure is frozen at every temperature. Anharmonicity, the long free paths of sound waves, any electrons' heat and a film's interfaces are left out.", "known_error": "It usually reads low, and it failed its check on films. For about 55 bulk oxide glasses at room temperature, it gave a median 0.8 of the measured value, and 0.65 to 1.1 for eight in ten. About a quarter of those were measured as diffusivities, which we multiplied by our own heat capacities. For 19 oxide and nitride films the median was 0.8 too, but that range was 0.5 to 1.6, and it predicted the changes between one laboratory's films no better than assuming none. In–Zn and In–Ga–Zn oxides read 0.45 to 0.75, and no oxide of Hf or Zr could be checked. Other temperatures are nearly unchecked, and the cold values can be much lower still, as Si₃N₄'s was at 100 K.", "at_300_k_w_per_m_k": 1.15, "along_x_y_and_z_at_300_k_w_per_m_k": [1.1, 1.18, 1.18], "by_temperature_w_per_m_k": {"100 K": 0.501, "150 K": 0.745, "200 K": 0.925, "250 K": 1.06, "300 K": 1.15, "400 K": 1.28, "500 K": 1.36, "600 K": 1.41}}, "dielectric_response": {"method": "Perturbation theory in r²SCAN+rVV10 by our DFT code, on a shifted 2×2×2 mesh, with the ions' part from the harmonic modes at Γ. One soft mode can dominate that part in a cell.", "known_error": "These weren't themselves checked against measurements. In 356 oxide cells both constants were a median 2% above those of a method in VASP, whose static constant erred by about 25% against measured oxides. That one was 1.6 to 1.8 times too high for five of nine films with much La or Zr, and only 0.4 to 0.6 of the four highest measured constants, those of Nb₂O₅, SrTa₂O₆, LaLuO₃ and a bismuth borate.", "electronic_dielectric_constant": 2.58, "static_dielectric_constant": 7.32, "mean_born_charges_e": {"Al": 2.79, "B": 2.42, "O": -1.73, "Si": 3.21}}, "run_times": ["r²SCAN+rVV10 relaxation, perturbation theory with a field and Allen–Feldman sums in our DFT code (100 atoms): 427 s on 16 vCPUs (AMD EPYC)."]}